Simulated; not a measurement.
{"formula": "C18H22N4O8", "space_group": "P-1", "property": "electric field gradients and quadrupole couplings", "method": {"name": "r²SCAN+rVV10", "program": "dft", "known_error": "In our tests on 74 crystals, 83 quadrupole couplings of various elements lay typically 10% from the measured ones, and within 25% four times in five, though small ones can be far off."}, "notes": ["The gradients are for atoms at rest. Vzz is the tensor's principal value of largest size. A coupling is the size of eQVzz/h, for the isotope's tabulated quadrupole moment Q (Stone, IAEA, INDC(NDS)-0833, 2021). A site's number counts its element's sites in the structure's order.", "Our tests had no ²H, and no ¹⁴N in a molecule. Where water or a CH₃, NH₃ or NH₄ group turns, a measured coupling is an average, and can be far smaller.", "The remaining notes are on the crystal's structure and ground state.", "In a crystal of molecules, the gap in r²SCAN+rVV10 was typically 35 to 45% narrower than by G₀W₀ in our tests."], "caution": "Some of these results are doubtful; see the notes after them.", "structure": {"cell": {"a": 6.195, "b": 7.05, "c": 10.908, "alpha": 98.1, "beta": 95.22, "gamma": 103.58}, "sites": [["C", "2i", 0.0082, 0.4175, 0.1752], ["C", "2i", 0.0253, 0.3475, 0.2957], ["C", "2i", 0.0293, 0.9365, 0.1103], ["C", "2i", 0.0845, 0.2425, 0.5321], ["C", "2i", 0.1306, 0.7671, 0.5244], ["C", "2i", 0.1591, 0.7157, 0.6412], ["C", "2i", 0.179, 0.1065, 0.9564], ["C", "2i", 0.2383, 0.3503, 0.352], ["C", "2i", 0.2689, 0.2962, 0.4678], ["H", "2i", 0.0575, 0.8904, 0.1997], ["H", "2i", 0.1931, 0.5721, 0.9787], ["H", "2i", 0.2649, 0.1992, 0.6749], ["H", "2i", 0.2709, 0.8132, 0.4735], ["H", "2i", 0.3264, 0.1887, 0.9236], ["H", "2i", 0.327, 0.7208, 0.6822], ["H", "2i", 0.3315, 0.7078, 0.8733], ["H", "2i", 0.3807, 0.3976, 0.3029], ["H", "2i", 0.4346, 0.3009, 0.5113], ["H", "2i", 0.3755, 0.6901, 0.2324], ["H", "2i", 0.4578, 0.9176, 0.2365], ["O", "2i", 0.107, 0.2022, 0.6483], ["O", "2i", 0.1816, 0.5084, 0.1357], ["O", "2i", 0.4074, 0.081, 0.1291], ["O", "2i", 0.4837, 0.8102, 0.2788], ["N", "2i", 0.1913, 0.6162, 0.8932], ["N", "2i", 0.2103, 0.0427, 0.0668]], "relaxed_in": "r²SCAN+rVV10", "starting_structure": "a measured one from the Crystallography Open Database"}, "values": {"sites": {"C1": {"Vzz_1e21_V_per_m2": 3.77, "asymmetry": 0.47}, "C2": {"Vzz_1e21_V_per_m2": -1.31, "asymmetry": 0.99}, "C3": {"Vzz_1e21_V_per_m2": -3.08, "asymmetry": 0.18}, "C4": {"Vzz_1e21_V_per_m2": -3.75, "asymmetry": 0.31}, "C5": {"Vzz_1e21_V_per_m2": 2.17, "asymmetry": 0.22}, "C6": {"Vzz_1e21_V_per_m2": 3.03, "asymmetry": 0.17}, "C7": {"Vzz_1e21_V_per_m2": -2.75, "asymmetry": 0.1}, "C8": {"Vzz_1e21_V_per_m2": 3.27, "asymmetry": 0.11}, "C9": {"Vzz_1e21_V_per_m2": 1.98, "asymmetry": 0.26}, "H1": {"Vzz_1e21_V_per_m2": 2.63, "asymmetry": 0.1, "isotope": "2H", "quadrupole_coupling_size_MHz": 0.182, "highest_NQR_line_MHz": 0.141}, "H2": {"Vzz_1e21_V_per_m2": 2.92, "asymmetry": 0.19, "isotope": "2H", "quadrupole_coupling_size_MHz": 0.202, "highest_NQR_line_MHz": 0.161}, "H3": {"Vzz_1e21_V_per_m2": 2.57, "asymmetry": 0.18, "isotope": "2H", "quadrupole_coupling_size_MHz": 0.178, "highest_NQR_line_MHz": 0.141}, "H4": {"Vzz_1e21_V_per_m2": 2.82, "asymmetry": 0.07, "isotope": "2H", "quadrupole_coupling_size_MHz": 0.195, "highest_NQR_line_MHz": 0.15}, "H5": {"Vzz_1e21_V_per_m2": 2.82, "asymmetry": 0.09, "isotope": "2H", "quadrupole_coupling_size_MHz": 0.195, "highest_NQR_line_MHz": 0.151}, "H6": {"Vzz_1e21_V_per_m2": 2.87, "asymmetry": 0.07, "isotope": "2H", "quadrupole_coupling_size_MHz": 0.198, "highest_NQR_line_MHz": 0.152}, "H7": {"Vzz_1e21_V_per_m2": 3.32, "asymmetry": 0.17, "isotope": "2H", "quadrupole_coupling_size_MHz": 0.229, "highest_NQR_line_MHz": 0.182}, "H8": {"Vzz_1e21_V_per_m2": 2.9, "asymmetry": 0.05, "isotope": "2H", "quadrupole_coupling_size_MHz": 0.2, "highest_NQR_line_MHz": 0.153}, "H9": {"Vzz_1e21_V_per_m2": 2.88, "asymmetry": 0.08, "isotope": "2H", "quadrupole_coupling_size_MHz": 0.199, "highest_NQR_line_MHz": 0.153}, "H10": {"Vzz_1e21_V_per_m2": 3.16, "asymmetry": 0.14, "isotope": "2H", "quadrupole_coupling_size_MHz": 0.218, "highest_NQR_line_MHz": 0.171}, "H11": {"Vzz_1e21_V_per_m2": 3.57, "asymmetry": 0.12, "isotope": "2H", "quadrupole_coupling_size_MHz": 0.247, "highest_NQR_line_MHz": 0.193}, "O1": {"Vzz_1e21_V_per_m2": 14.2, "asymmetry": 0.55, "isotope": "17O", "quadrupole_coupling_size_MHz": 8.79, "highest_NQR_line_MHz": 2.5}, "O2": {"Vzz_1e21_V_per_m2": -13.0, "asymmetry": 0.71, "isotope": "17O", "quadrupole_coupling_size_MHz": 8.07, "highest_NQR_line_MHz": 2.24}, "O3": {"Vzz_1e21_V_per_m2": 25.5, "asymmetry": 0.44, "isotope": "17O", "quadrupole_coupling_size_MHz": 15.8, "highest_NQR_line_MHz": 4.57}, "O4": {"Vzz_1e21_V_per_m2": -13.1, "asymmetry": 0.79, "isotope": "17O", "quadrupole_coupling_size_MHz": 8.09, "highest_NQR_line_MHz": 2.22}, "N1": {"Vzz_1e21_V_per_m2": -6.07, "asymmetry": 0.34, "Vzz_axis": "at 86° to the line to its nearest atom, an H", "isotope": "14N", "quadrupole_coupling_size_MHz": 3.0, "highest_NQR_line_MHz": 2.51}, "N2": {"Vzz_1e21_V_per_m2": 3.75, "asymmetry": 0.23, "Vzz_axis": "towards a neighbouring O", "isotope": "14N", "quadrupole_coupling_size_MHz": 1.86, "highest_NQR_line_MHz": 1.5}}}, "ground_state": {"method": "r²SCAN+rVV10", "program": "dft", "energy_above_hull_meV_per_atom": 232, "magnetic_order": "none"}, "notes_on_the_results": {"notes": ["By Löwdin's projections, N1's p orbital along the axis of Vzz holds 1.63 electrons, and the two across it 1.30 each on average; N2's p orbital along the axis of Vzz holds 1.03 electrons, and the two across it 1.26 each on average. These counts move charge from anions to cations, so they compare only between sites with like neighbours, and to about 0.03 electron. In our tests such counts followed large changes of a gradient, but not always those of about 10%.", "Where the asymmetry is near 1, Vzz's sign and axis say little.", "The remaining notes are on the crystal's structure and ground state.", "Its volume ends 8% smaller than in the measured structure from which it began. The calculation leaves out thermal and zero-point expansion."]}, "run_times": {"this_property": ["r²SCAN+rVV10 single point with electric field gradients (52 atoms, 90 k-points): 21 s on 16 vCPUs (AMD EPYC).", "r²SCAN+rVV10 single point (52 atoms, 90 k-points): 27 s on 16 vCPUs (AMD EPYC).", "Together these used 13 vCPU-minutes."]}}